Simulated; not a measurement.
{"formula": "MgZrPd2Bi2", "space_group": "I-42d", "property": "Bader charges", "method": {"name": "r²SCAN, with Bader's analysis of the density", "program": "our DFT code", "known_error": "In our tests on over 100 crystals, our DFT code's and VASP's mean charges of an element differed by 0.01 e in the median, and by about 0.3 e at most, in perchlorates, where our DFT code's match a calculation with all the electrons."}, "notes": ["A Bader charge is not an oxidation state: in a salt it's usually smaller, and in an alloy it also counts how the atoms share the space.", "Our own script averages the atoms' charges, and gives any maximum of the density on a bond between two like atoms of a non-metal or metalloid to those atoms.", "Electrons between the atoms, as in an electride, count as an atom's unless the density has a maximum there.", "The values leave out spin–orbit coupling."], "caution": "The crystal's structure or ground state is in some doubt; see the notes after the results.", "structure": {"cell": {"a": 6.465, "c": 12.996}, "sites": [["Mg", "4a", 0, 0, 0], ["Zr", "4b", 0, 0, 0.5], ["Pd", "8d", 0.2623, 0.25, 0.125], ["Bi", "8c", 0, 0, 0.2454]], "relaxed_in": "r²SCAN", "starting_structure": "a calculated one from the Open Quantum Materials Database"}, "values": {"mean_charges_e": {"Mg": 1.6, "Zr": 1.65, "Pd": -1.22, "Bi": -0.4}, "mean_basin_volumes_Å3": {"Mg": 6.9, "Zr": 16.1, "Pd": 24.8, "Bi": 31.6}}, "ground_state": {"method": "r²SCAN", "program": "our DFT code", "energy_above_hull_meV_per_atom": 0, "magnetic_order": "none"}, "notes_on_the_results": {"notes": ["The remaining notes are on the crystal's structure and ground state.", "The ground state's bands, in r²SCAN, touch or overlap only slightly, and that functional can close a real gap."]}, "run_times": {"this_property": ["Our DFT code, r²SCAN single point with Bader charges (12 atoms, 147 k-points): 24 s on 4 vCPUs (AMD EPYC)."]}}